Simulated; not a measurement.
{"formula": "Ag2Mg3(AsO4)3", "space_group": "C2/c", "property": "refractive index and optical absorption", "method": {"name": "r²SCAN by independent particles, moved to HSE06's gap, without excitons, local fields, phonons or spin–orbit coupling", "program": "dft", "known_error": "We have no test on magnets, and in our tests on 54 other crystals with direct gaps over 1.2 eV, it missed the refractive index measured below the gap by 3% on average."}, "notes": ["The onsets share the error of HSE06's gap. We have no test on such magnets, and in our tests on 44 magnetic insulators of 3d metals HSE06 missed the measured gap by 0.7 eV on average.", "The remaining notes are on the crystal's structure and ground state.", "r²SCAN can choose the wrong magnetic order, or give one to a crystal that really has none."], "caution": "Some of these results are doubtful; see the notes after them.", "values": {"refractive_index_at_long_wavelengths": 1.86, "electronic_permittivity": 3.45, "refractive_index_at_589_nm": 1.94, "refractive_index_at_589_nm_by_polarisation": {"at 11° from c": 1.81, "at 11° from a": 1.94, "along b": 2.05}, "birefringence_at_long_wavelengths": 0.171, "birefringence_at_589_nm": 0.244, "abbe_number": null, "onset_of_direct_absorption_at_1_per_μm_eV": 2.25, "onset_above_band_gap_eV": 0.13, "onset_of_direct_absorption_at_10_per_μm_eV": 3.2, "direct_absorption_at_589_nm_per_μm": 0, "efficiency_of_an_ideal_solar_cell_0.5_μm_thick_by_direct_absorption_percent": 7.5}, "structure": {"cell": {"a": 12.275, "b": 13.155, "c": 6.673, "beta": 112.75}, "sites": [["Ag", "4a", 0, 0, 0], ["Ag", "4e", 0, 0.4959, 0.25], ["Mg", "4e", 0, 0.7496, 0.25], ["Mg", "8f", 0.2177, 0.1585, 0.6254], ["As", "4e", 0, 0.2778, 0.25], ["As", "8f", 0.2381, 0.1182, 0.1284], ["O", "8f", 0.0389, 0.2089, 0.4795], ["O", "8f", 0.1048, 0.3659, 0.2578], ["O", "8f", 0.1145, 0.3784, 0.8135], ["O", "8f", 0.162, 0.1685, 0.8811], ["O", "8f", 0.1914, 0.0029, 0.628], ["O", "8f", 0.217, 0.1878, 0.3216]], "relaxed_in": "r²SCAN", "starting_structure": "a guess, made by putting other elements into another crystal's structure, and relaxing or resizing it with learned potentials"}, "ground_state": {"method": "r²SCAN", "program": "dft", "energy_above_hull_meV_per_atom": 0, "magnetic_order": "antiferromagnetic", "kind_of_order_is_decided_in_this_method": false}, "notes_on_the_results": {"notes": ["Every transition is moved up by 1.21 eV, which makes the least direct gap 2.14 eV, as in HSE06. That is also its band gap, to within 0.02 eV.", "The transition across r²SCAN's least direct gap, at Γ, is forbidden or nearly so: its Kane energy 2|p|²/m is under 0.01 eV. No transition at that point up to 3.0 eV higher has a mean Kane energy of 1 eV.", "Some polarisation reaches 1 per μm at 2.18 eV, and each has done so by 3.09 eV. But they don't all reach it at once until 3.43 eV.", "Up to 9 eV, the mean ε₂, smoothed by 0.1 eV, has peaks of 0.93 at 3.3 eV, 1.4 at 4.0 eV and 3.1 at 8.8 eV.", "The mean index rises by 0.0524 from 656 to 486 nm, for an Abbe number of 17.9, which doesn't count, since the crystal absorbs at or near those wavelengths.", "Sunlight (AM1.5G) offers 12.0 mA/cm² above the band gap of 2.12 eV, of which a film 500 nm thick on a mirror, with no reflection at its front, absorbs 4.5. With only the radiative loss of a perfect absorber with that gap, a film's efficiency would be 7.5%. That is as uncertain as the absorption near the edge.", "The shift exceeds the gap that it corrects, so the strength of the absorption near the edge is uncertain. Where that absorption is strong, the index is uncertain too, even at long wavelengths. In a magnet one shift for all transitions is crude, and those within an ion's own shell, which colour many such crystals, are missing. Local fields, which are strong in a molecule or a molecular ion, would lower the index most along its bonds, and can halve the birefringence.", "The remaining notes are on the crystal's structure and ground state.", "The magnetic order is undecided, since the lowest states are too close to rank with confidence.", "Without a U, the gap in r²SCAN of a compound with moments on an open d shell can be several times too narrow."]}, "run_times": {"this_property": ["HSE06 single point with band energies (40 atoms, 18 k-points, bands at 6 k-points, spin-polarised): 1.9 min on 32 vCPUs (AMD EPYC).", "r²SCAN single point with independent-particle optics (40 atoms, 90 k-points, 296 bands, k·p interpolation between the k-points, spin-polarised): 3.9 min on 16 vCPUs (AMD EPYC).", "r²SCAN single point with independent-particle optics (40 atoms, 90 k-points, 1 k-point for the optics, 50 empty bands, spin-polarised): 2.3 min on 16 vCPUs (AMD EPYC).", "Together these used 2.7 vCPU-hours."]}}